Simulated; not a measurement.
{"formula": "ScRh3", "space_group": "Pm-3m", "property": "relaxed structure and ground state", "method": {"name": "HSEsol", "program": "dft", "in_general": "The crystal is relaxed with density functional theory in a plane-wave PAW code, using HSEsol, a hybrid of PBEsol with a quarter of exact exchange at short range, with spin. DFT starts from a learned potential's guess (PET-MAD or PET-OMat) where that lies near the starting structure, and from the starting structure too where the guess goes far. A few collinear magnetic orders are tried wherever a moment survives, and the relaxation keeps the starting symmetry unless such an order lowers it. All this is at 0 K, for perfectly ordered crystals, without zero-point energy, spin–orbit coupling, a Hubbard U or long-range dispersion forces. Here r²SCAN relaxes each crystal first and searches its magnetic orders. HSEsol then relaxes it again on a coarser k-mesh, and its energy is corrected to the usual mesh by the change that r²SCAN shows between the two. In HSE06, where we tested it, that leaves an error of about 2 meV per atom in an insulator, and up to 20 in a metal. Where both functionals give a crystal no moments and a gap of over 0.15 eV, and r²SCAN shows that the coarser mesh displaces its structure, that is corrected in the same way.", "caveats": ["HSEsol keeps HSE06's screening length, which HSE06's authors chose partly by its agreement with 13 solids' measured band gaps."]}, "notes": ["HSEsol began from r²SCAN's result, and ran on a coarser k-mesh. Its energy is corrected to the usual mesh by the change that r²SCAN shows between the two, which in a metal leaves it uncertain by 5 to 20 meV per atom."], "values": {"volume_Å3_per_atom": 14.25, "density_g_per_cm3": 10.3, "formation_energy_eV_per_atom": -0.761, "band_gap_eV": 0.0, "magnetic_order": "none"}, "structure": {"cell": {"a": 3.849}, "sites": [["Sc", "1a", 0, 0, 0], ["Rh", "3c", 0, 0.5, 0.5]], "relaxed_in": "HSEsol", "starting_structure": "a measured one from the Crystallography Open Database", "before_relaxation": {"space_group": "Pm-3m", "cell": {"a": 3.9}, "sites": [["Sc", "1a", 0, 0, 0], ["Rh", "3c", 0, 0.5, 0.5]]}}, "measured": ["Measured at an unlisted temperature: a = 3.900 Å (Dwight et al., Acta Crystallographica 14, 75, 1961; COD 2310176). The relaxed volume is 3.9% smaller."], "notes_on_the_results": {"notes": ["Relaxed ScRh₃: space group Pm-3m, 4 atoms in the primitive cell, 14.25 Å³ per atom, 10.30 g/cm³", "Neighbours: Sc has 12 Rh at 2.72 Å [cuboctahedron]. Rh has 4 Sc at 2.72 Å and 8 Rh at 2.72 Å [cuboctahedron]. The shortest Sc–Sc distance is 3.85 Å.", "Formation energy: −0.761 eV per atom, from hcp Sc (space group P6_3/mmc, ferromagnetic in the lowest state that our search found in HSEsol, unlike the real metal) and fcc Rh (space group Fm-3m).", "Magnetism: no moments. No lower state with moments came from a search in r²SCAN, or from a start with high spins in HSEsol.", "r²SCAN had relaxed the crystal to 14.78 Å³ per atom.", "Band gap (HSEsol): none, so it is a metal."]}, "run_times": {"this_calculation": ["r²SCAN single point, 18 runs: from 6 s (4 atoms, 9×9×9 k-mesh, light settings) to 58 s (8 atoms, 432 k-points, spin-polarised, light settings) on 4 vCPUs (Intel Xeon), summing to 4.7 min.", "r²SCAN relaxation, 2 runs (4 atoms): 9 s (686 k-points, 5 steps) and 29 s (3,456 k-points, 4 steps) on 4 vCPUs (Intel Xeon).", "HSEsol single point, 3 runs (4 atoms, 500 k-points): from 13 s to 37 s (spin-polarised) on 16 vCPUs (AMD EPYC), summing to 77 s.", "HSEsol relaxation (4 atoms, 500 k-points, 5 steps): 53 s on 16 vCPUs (AMD EPYC).", "Together these used 56 vCPU-minutes."]}}